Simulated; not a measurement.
{"material": "amorphous Zr₀.₆Al₀.₄O₁.₈ on Ge", "family": "amorphous insulators on silicon, germanium and other cubic channels", "design": {"channel": "Ge", "host": "Zr", "guest": "Al", "share": 0.4, "nitrogen": 0}, "what": "one cell of amorphous Zr₀.₆Al₀.₄O₁.₈", "formula": "Al16Zr24O72", "method": "Quenched from the melt with the learned potential PET-MAD, which also gave the vibrations, and relaxed with its cell in r²SCAN (our DFT code). The gap with vibrations is from one snapshot, so its difference from the gap at rest is noisy. A gap is at Γ. It passes over one filled level for every 20 anions, and up to as many empty ones that are spread over fewer than ten atoms. The optical permittivity is from r²SCAN in VASP.", "check_against_measurements": {"summary": "This method failed its check, against internal photoemission from one group on 12 channels and photoemission from seven groups on silicon. Between channels, a change in the insulator's conduction edge over the channel's valence edge was 0.68 eV off (root mean square), where 0.5 was allowed and predicting no change gives 0.70. A change of insulator was 0.69 eV off for electrons, against 0.64, and 0.87 for holes, against 0.92. Without silica, both were about twice as far off as predicting no change. Against internal photoemission, the conduction edges of insulators other than silica lay 0.5 eV too low on silicon, on average, and 0.5 eV too high on germanium. Barriers for holes were 0.7 eV too high on average, and Al₂O₃'s and HfO₂'s on silicon 0.9 to 2.3 eV too high. Nine of the alloy channels weren't compared, SiGe among them. The channel's gap, which the barrier for electrons subtracts, is unchecked, as are the density, the permittivity and the bonds.", "properties": {}}, "caveats": ["By our own rule, a cell is partly crystallised if its cations' strongest Bragg peak is over half a perfect crystal's. Glassy ones have 0.15 to 0.4 of it, and some lie between.", "The hybrid's gaps of these glasses can miss those of real films by about 2 eV either way. Silica's is 9.9 eV against a measured 8.9 (Afanas'ev and Stesmans, 2000)."], "quench_ps": 14.1, "partly_crystallised": false, "density_g_cm3": 4.353, "optical_permittivity_zz": 3.725, "gap_ev": {"r2scan": 4.447, "hse06": 5.55, "dielectric_dependent_pbe0": 6.503, "dielectric_dependent_pbe0_with_vibrations": 6.147}, "cations": {"Al": {"anions_around": 4.625, "median_bond_angstrom": 1.798}, "Zr": {"anions_around": 6.542, "median_bond_angstrom": 2.134}}, "largest_force_left_ev_angstrom": 0.05, "structure_from_learned_potential": {"lattice_angstrom": [[11.357, 0.0, 0.0], [0.0, 11.357, 0.0], [0.0, 0.0, 11.357]], "sites_fractional": [["O", 0.7173, 0.8962, 0.7992], ["O", 0.5262, 0.2277, 0.2506], ["O", 0.7099, 0.6836, 0.6821], ["Zr", 0.1755, 0.4135, 0.2405], ["Al", 0.0421, 0.2372, 0.7169], ["O", 0.4726, 0.7504, 0.78], ["O", 0.0453, 0.3039, 0.2719], ["Zr", 0.3427, 0.7162, 0.1547], ["Al", 0.3767, 0.4661, 0.9835], ["O", 0.3088, 0.1167, 0.0604], ["Al", 0.8207, 0.4036, 0.8228], ["O", 0.516, 0.7605, 0.1404], ["O", 0.8431, 0.312, 0.9672], ["Al", 0.817, 0.6013, 0.6069], ["Al", 0.1178, 0.5807, 0.9844], ["Al", 0.5054, 0.5951, 0.3992], ["Zr", 0.8707, 0.948, 0.8928], ["O", 0.2272, 0.4609, 0.4282], ["Zr", 0.8857, 0.2807, 0.3273], ["O", 0.5143, 0.9758, 0.8886], ["O", 0.0791, 0.9053, 0.8895], ["O", 0.6437, 0.69, 0.9622], ["Zr", 0.8748, 0.9668, 0.1847], ["Zr", 0.4079, 0.2647, 0.1277], ["O", 0.493, 0.1611, 0.7504], ["O", 0.0371, 0.1393, 0.8478], ["O", 0.1027, 0.1199, 0.6392], ["Al", 0.8061, 0.8179, 0.6946], ["O", 0.5101, 0.6692, 0.541], ["O", 0.2449, 0.5032, 0.906], ["O", 0.9264, 0.7166, 0.6138], ["O", 0.3054, 0.4162, 0.1172], ["O", 0.7677, 0.9258, 0.3431], ["O", 0.2419, 0.8381, 0.2455], ["O", 0.3425, 0.8613, 0.0204], ["Zr", 0.2017, 0.9624, 0.0207], ["Zr", 0.2049, 0.5057, 0.7325], ["O", 0.3993, 0.3209, 0.9038], ["O", 0.8978, 0.085, 0.0374], ["O", 0.7292, 0.3754, 0.4192], ["O", 0.0676, 0.7417, 0.3983], ["Al", 0.8985, 0.1868, 0.8983], ["O", 0.8855, 0.2227, 0.5035], ["O", 0.5407, 0.8479, 0.3779], ["O", 0.8281, 0.8548, 0.0372], ["O", 0.9784, 0.9547, 0.4717], ["Zr", 0.5067, 0.353, 0.7523], ["Zr", 0.0551, 0.7702, 0.733], ["O", 0.9774, 0.6457, 0.0694], ["O", 0.104, 0.3736, 0.7089], ["Zr", 0.8893, 0.7941, 0.4313], ["O", 0.7851, 0.2906, 0.1749], ["O", 0.1745, 0.6401, 0.6123], ["O", 0.6492, 0.1188, 0.4164], ["O", 0.5185, 0.9309, 0.6112], ["Al", 0.2978, 0.9195, 0.3628], ["Al", 0.3124, 0.1488, 0.3711], ["O", 0.8271, 0.4623, 0.6646], ["Al", 0.1166, 0.0163, 0.7731], ["O", 0.3844, 0.2404, 0.4715], ["O", 0.8045, 0.622, 0.4532], ["Zr", 0.5631, 0.2873, 0.4106], ["O", 0.7589, 0.5572, 0.1047], ["O", 0.8869, 0.4702, 0.2752], ["O", 0.4185, 0.6173, 0.0125], ["O", 0.164, 0.597, 0.2608], ["O", 0.9359, 0.9339, 0.7227], ["O", 0.6825, 0.337, 0.7908], ["O", 0.0747, 0.4497, 0.0761], ["O", 0.872, 0.5186, 0.9087], ["Zr", 0.5855, 0.5879, 0.1085], ["Zr", 0.895, 0.4407, 0.0927], ["Zr", 0.8157, 0.0467, 0.4808], ["Zr", 0.0681, 0.7463, 0.1998], ["O", 0.7751, 0.8805, 0.5537], ["O", 0.9033, 0.7913, 0.2514], ["Al", 0.4739, 0.8224, 0.5141], ["Zr", 0.824, 0.6812, 0.9759], ["O", 0.3804, 0.6417, 0.3215], ["Al", 0.5569, 0.6533, 0.6961], ["O", 0.0924, 0.631, 0.8332], ["Al", 0.1099, 0.0014, 0.5389], ["O", 0.761, 0.105, 0.8813], ["O", 0.2532, 0.0395, 0.8526], ["O", 0.1528, 0.9051, 0.6574], ["Al", 0.3434, 0.3889, 0.5013], ["Zr", 0.4069, 0.1192, 0.8987], ["O", 0.4031, 0.0288, 0.3191], ["Zr", 0.2174, 0.6527, 0.4335], ["O", 0.8891, 0.7584, 0.8301], ["O", 0.5395, 0.1799, 0.0207], ["O", 0.4723, 0.4464, 0.4305], ["O", 0.2795, 0.2538, 0.2641], ["O", 0.8871, 0.1052, 0.3034], ["O", 0.1883, 0.6998, 0.0596], ["O", 0.7346, 0.1122, 0.6347], ["Zr", 0.5001, 0.8017, 0.9378], ["O", 0.6917, 0.029, 0.1535], ["O", 0.3201, 0.8146, 0.4745], ["O", 0.3457, 0.4164, 0.6529], ["Zr", 0.7112, 0.1756, 0.055], ["Zr", 0.7591, 0.2938, 0.6158], ["Al", 0.7601, 0.5178, 0.3478], ["O", 0.5302, 0.5208, 0.7638], ["O", 0.518, 0.4275, 0.0734], ["O", 0.059, 0.9243, 0.1363], ["Zr", 0.6069, 0.0194, 0.7258], ["O", 0.8943, 0.2722, 0.7547], ["O", 0.2117, 0.0375, 0.4259], ["O", 0.6226, 0.5736, 0.2978], ["O", 0.5846, 0.3076, 0.5897], ["Zr", 0.5911, 0.9927, 0.3041]]}, "structure_after_r2scan": {"lattice_angstrom": [[11.325, -0.258, 0.116], [-0.258, 11.183, -0.003], [0.116, -0.003, 11.371]], "sites_fractional": [["O", 0.709, 0.8878, 0.8048], ["O", 0.5172, 0.2614, 0.2444], ["O", 0.6979, 0.668, 0.6915], ["Zr", 0.1819, 0.4136, 0.2241], ["Al", 0.0417, 0.2397, 0.7172], ["O", 0.4755, 0.7538, 0.7997], ["O", 0.0274, 0.3183, 0.2256], ["Zr", 0.3455, 0.727, 0.1615], ["Al", 0.4009, 0.4813, 0.9587], ["O", 0.3014, 0.1105, 0.0571], ["Al", 0.8246, 0.4012, 0.8251], ["O", 0.5169, 0.8138, 0.168], ["O", 0.8426, 0.3102, 0.9696], ["Al", 0.8081, 0.5975, 0.6102], ["Al", 0.135, 0.5927, 0.9778], ["Al", 0.5132, 0.618, 0.4042], ["Zr", 0.8693, 0.9455, 0.8915], ["O", 0.2317, 0.4587, 0.4201], ["Zr", 0.8807, 0.2812, 0.3199], ["O", 0.5192, 0.9863, 0.8919], ["O", 0.0719, 0.9011, 0.8838], ["O", 0.6512, 0.6999, 0.9881], ["Zr", 0.8769, 0.9645, 0.1819], ["Zr", 0.4047, 0.2717, 0.1165], ["O", 0.4934, 0.1613, 0.7468], ["O", 0.0368, 0.1402, 0.8459], ["O", 0.1018, 0.1251, 0.6365], ["Al", 0.7984, 0.8141, 0.6965], ["O", 0.4876, 0.6571, 0.5699], ["O", 0.2645, 0.5265, 0.8995], ["O", 0.9169, 0.7182, 0.6135], ["O", 0.3137, 0.4245, 0.1042], ["O", 0.7594, 0.9121, 0.3403], ["O", 0.2373, 0.8334, 0.262], ["O", 0.3553, 0.8687, 0.0248], ["Zr", 0.2008, 0.9483, 0.0149], ["Zr", 0.2166, 0.5132, 0.7282], ["O", 0.3938, 0.3123, 0.9007], ["O", 0.9, 0.0833, 0.0349], ["O", 0.7325, 0.3725, 0.415], ["O", 0.0589, 0.7272, 0.3977], ["Al", 0.8997, 0.1856, 0.9018], ["O", 0.8849, 0.2237, 0.4965], ["O", 0.5461, 0.7991, 0.4026], ["O", 0.8382, 0.8497, 0.0379], ["O", 0.9713, 0.9559, 0.4672], ["Zr", 0.5055, 0.3473, 0.7458], ["Zr", 0.0494, 0.7689, 0.7297], ["O", 0.9785, 0.6406, 0.0765], ["O", 0.1106, 0.3777, 0.7166], ["Zr", 0.8841, 0.7918, 0.4327], ["O", 0.7771, 0.2838, 0.1784], ["O", 0.1715, 0.6371, 0.6067], ["O", 0.6447, 0.1109, 0.4003], ["O", 0.5135, 0.9322, 0.6179], ["Al", 0.2952, 0.9184, 0.3758], ["Al", 0.3166, 0.1484, 0.3617], ["O", 0.8387, 0.4611, 0.6644], ["Al", 0.1146, 0.0183, 0.77], ["O", 0.3849, 0.2433, 0.4643], ["O", 0.7918, 0.6195, 0.459], ["Zr", 0.5651, 0.2766, 0.4065], ["O", 0.76, 0.5376, 0.0974], ["O", 0.8876, 0.4793, 0.2745], ["O", 0.4325, 0.6328, 0.0339], ["O", 0.1717, 0.5974, 0.249], ["O", 0.93, 0.935, 0.7211], ["O", 0.679, 0.3484, 0.7896], ["O", 0.0907, 0.4586, 0.0594], ["O", 0.886, 0.5171, 0.9065], ["Zr", 0.5929, 0.5785, 0.1161], ["Zr", 0.9129, 0.4387, 0.0951], ["Zr", 0.8006, 0.045, 0.4727], ["Zr", 0.0657, 0.745, 0.2053], ["O", 0.7665, 0.8774, 0.5563], ["O", 0.9011, 0.7885, 0.2532], ["Al", 0.4647, 0.8116, 0.5371], ["Zr", 0.8311, 0.6726, 0.9806], ["O", 0.3838, 0.6436, 0.3206], ["Al", 0.5424, 0.6429, 0.7196], ["O", 0.1005, 0.6383, 0.8317], ["Al", 0.1011, 0.0062, 0.536], ["O", 0.7596, 0.1008, 0.8818], ["O", 0.2519, 0.0328, 0.8468], ["O", 0.1459, 0.908, 0.6508], ["Al", 0.3531, 0.3969, 0.4914], ["Zr", 0.4028, 0.1197, 0.8982], ["O", 0.4115, 0.0201, 0.327], ["Zr", 0.2156, 0.6486, 0.4278], ["O", 0.8818, 0.7534, 0.8278], ["O", 0.5365, 0.18, 0.0227], ["O", 0.4863, 0.4571, 0.4287], ["O", 0.2726, 0.2508, 0.2563], ["O", 0.8872, 0.1025, 0.3009], ["O", 0.1889, 0.7239, 0.0572], ["O", 0.7296, 0.1148, 0.6295], ["Zr", 0.5158, 0.8152, 0.9509], ["O", 0.6909, 0.0176, 0.1516], ["O", 0.3171, 0.8118, 0.4836], ["O", 0.3536, 0.4195, 0.6456], ["Zr", 0.7059, 0.1691, 0.0567], ["Zr", 0.7631, 0.297, 0.6109], ["Al", 0.7583, 0.5181, 0.3468], ["O", 0.4976, 0.5183, 0.8123], ["O", 0.5257, 0.4292, 0.0527], ["O", 0.0626, 0.9241, 0.138], ["Zr", 0.6087, 0.0188, 0.7308], ["O", 0.893, 0.2699, 0.7551], ["O", 0.2102, 0.0393, 0.4244], ["O", 0.6293, 0.5839, 0.2953], ["O", 0.5892, 0.3152, 0.587], ["Zr", 0.5846, 0.9382, 0.2908]]}, "run_times": ["r²SCAN and HSE06 on the channel's crystal in our DFT code (8 atoms): 44 s on 16 vCPUs (Intel Xeon).", "melt, quench and vibrations of the glass with PET-MAD, 6 runs (112 atoms): 2,454 to 3,212 s each on 4 vCPUs (AMD EPYC).", "r²SCAN relaxation of the glass in our DFT code, 6 runs (112 atoms): 98 to 473 s each on 16 vCPUs (AMD EPYC, Intel Xeon).", "levels of the glass in our DFT code, once with HSE06 and twice with dielectric-dependent PBE0, 6 runs (112 atoms): 279 to 484 s each on 16 vCPUs (AMD EPYC, Intel Xeon).", "melt and quench of the insulator on the channel with PET-MAD, 10 runs (230 atoms): 677 to 2,663 s each on 16 vCPUs (AMD EPYC, Intel Xeon).", "r²SCAN relaxation of the stack in our DFT code, 10 runs (230 atoms): 258 to 443 s each on 16 vCPUs (AMD EPYC, Intel Xeon)."]}